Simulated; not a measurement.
{"formula": "RbK2NaBr4", "space_group": "Cmcm", "property": "band gap", "method": {"name": "HSE06, without phonons or spin–orbit coupling, but for the values that name the coupling", "program": "dft"}, "notes": ["The change that spin–orbit coupling makes to the gap is from HSE06 made self-consistent with it."], "structure": {"cell": {"a": 4.681, "b": 15.513, "c": 15.697}, "sites": [["Rb", "4c", 0, 0.1257, 0.25], ["K", "8f", 0, 0.37, 0.0492], ["Na", "4c", 0, 0.8615, 0.25], ["Br", "4a", 0, 0, 0], ["Br", "4c", 0, 0.458, 0.25], ["Br", "8f", 0, 0.2617, 0.6231]], "relaxed_in": "r²SCAN+rVV10", "starting_structure": "a calculated one from the Alexandria database"}, "values": {"band_gap_eV": 5.23, "gap_type": "direct", "valence_top_at": "Γ", "conduction_bottom_at": "Γ", "least_direct_gap_eV": 5.23, "band_gap_with_spin_orbit_eV": 5.1, "least_direct_gap_with_spin_orbit_eV": 5.1}, "ground_state": {"method": "r²SCAN+rVV10", "program": "dft", "energy_above_hull_meV_per_atom": 56, "band_gap_eV": 4.62, "magnetic_order": "none"}, "notes_on_the_results": {"on_the_method": {"known_error": "In our tests on ten ionic halides to which it gave 4 to 6 eV, HSE06 was 1.1 to 2.6 eV narrower than the measured band gap."}}, "run_times": {"this_property": ["HSE06 single point with band energies (16 atoms, 12 k-points, bands at 3 k-points): 17 s on 16 vCPUs (Intel Xeon).", "r²SCAN+SOC single point with band energies (16 atoms, 12 k-points, with a search for the band edges over many further k-points): 24 s on 16 vCPUs (Intel Xeon).", "HSE06+SOC single point (16 atoms, 12 k-points): 72 s on 16 vCPUs (Intel Xeon).", "r²SCAN single point, 2 runs (16 atoms): 15 s (20 k-points) and 21 s (80 k-points) on 4 vCPUs (Intel Xeon).", "r²SCAN single point with band energies (16 atoms, 20 k-points, bands at 28 k-points): 7 s on 16 vCPUs (Intel Xeon).", "r²SCAN single point with band energies (16 atoms, 20 k-points, bands at 4 k-points): 9 s on 4 vCPUs (Intel Xeon).", "Together these used 35 vCPU-minutes."]}}